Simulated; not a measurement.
{"formula": "CaRuO3", "space_group": "Pnma", "property": "dilute substitutional solute", "of": {"solute": "Mo"}, "method": {"name": "r²SCAN supercell, relaxed in a fixed cell and corrected for its strain", "program": "dft", "known_error": "In pure non-magnetic metals, plain r²SCAN missed 22 measured heats of solution by 0.13 eV on average and up to 0.5, 32 changes of volume by 0.6 Å³ and up to 3.8, with transition metals' the worst, and 18 bindings with a vacancy by 0.07 eV and up to 0.2, and all three heats at saturation were 0.3 to 0.7 eV too high; no compound was checked; no magnet was checked in this functional."}, "notes": ["One atom of Mo took the place of one of Ru or Ca or O in a ferromagnetic supercell of 80 atoms that repeats every 10.7 Å, and the atoms were relaxed in the fixed cell. Each of four unlike sites was calculated.", "An element's sites are numbered in the order in which the structure lists them.", "The remaining notes are on the crystal's structure and ground state.", "Without a U, r²SCAN can turn an insulating oxide or halide with moments into a metal.", "r²SCAN can give a metal moments that are too large, or that the real one lacks, and can choose the wrong order."], "caution": "The crystal's structure or ground state is in some doubt; see the notes after the results.", "values": {"replaces": "Ru", "heat_of_solution_from_its_element_eV": -4.83, "chemical_potential_of_the_replaced_atom_for_that_heat_from_its_element_eV": -1.4, "heat_of_solution_at_saturation_eV": 0.76, "change_of_volume_Å3_per_solute_atom": 1.9, "solute_moment_μB": -0.2}, "structure": {"cell": {"a": 5.548, "b": 7.655, "c": 5.337}, "sites": [["Ca", "4c", 0.0599, 0.25, 0.4836], ["Ru", "4a", 0, 0, 0], ["O", "4c", 0.4734, 0.25, 0.5963], ["O", "8d", 0.2023, 0.5481, 0.6975]], "relaxed_in": "r²SCAN", "starting_structure": "a measured one from the Crystallography Open Database"}, "ground_state": {"method": "r²SCAN", "program": "dft", "energy_above_hull_meV_per_atom": 0, "magnetic_order": "ferromagnetic"}, "notes_on_the_results": {"notes": ["Its heat of solution on Ru is −4.83 eV, counted from bcc Mo (space group Im-3m), so dissolving it gives off heat. That is for the growth of the host that favours the solute most, with a chemical potential, counted from the element at 0 K, of −1.40 eV for Ru, in equilibrium with O₂ gas at 1000 K and 1 bar and solid Ca₄Ru₂O₉ (structure by analogy). The heat would be −1.64 eV on Ca, 3.48 eV on O2 and 3.64 eV on O1, in the growth that favours each. So those differences needn't be site preferences. The Mo prefers the site of Ru to that of Ca by 3.22 eV where the host is grown poorest in Ru, the site of Ru to that of Ca by 3.17 eV where it is poorest in Ca, and the site of Ru to that of Ca by 3.02 eV where it is poorest in O. At saturation the heat on Ru is 0.76 eV, with chemical potentials, counted from the elements at 0 K, of −4.19 eV for Mo and 0.00 eV for Ru, in equilibrium with elemental Ru, solid CaMoO₄ from the Materials Project and solid Ca₃MoO₆ from Alexandria. That heat depends on how stable solid Ca₃MoO₆ really is, for which only a predicted structure was used. The higher the heat at saturation, the less dissolves.", "With the Mo on Ru, relaxing moves the nearest atoms: 6 O by 0.06 Å inwards. The Mo stays on the site, and as nearest neighbours has 6 O at 1.93 Å. By the cell's stress and the host's bulk modulus, each atom of Mo would swell the crystal by 1.9 Å³, or 17% of a mean atom's volume. The Mo has a moment of 0.22 μB, against the host's. It changes the crystal's net moment by −4.00 μB.", "On Ca the Mo would change the volume by −4.1 Å³, has a moment of 0.65 μB against the host's, and has 8 O at 2.01 to 2.82 Å. On O2 it would change the volume by +16.0 Å³, ends 1.46 Å off the site, has next to no moment, and has 4 O at 1.96 to 2.08 Å and 2 Ru at 2.27 to 2.29 Å. On O1 it would change the volume by +14.2 Å³, ends 1.24 Å off the site, has a moment of 0.14 μB against the host's, and has 4 O at 2.01 to 2.14 Å and 2 Ru at 2.23 to 2.32 Å.", "No site between the atoms was calculated. Each cell was relaxed again after the Mo had been pushed 0.3 Å off its place, so that no symmetry could hold it. That lowered the cell's energy by 0.07 eV for the lone Mo on O2 and 0.15 eV for the lone Mo on O1, and the results above are for those forms. A lower form may still have been missed. Zero-point motion and the entropy of vibrations are left out.", "The remaining notes are on the crystal's structure and ground state.", "The ground state leaves out spin–orbit coupling, which is strong on Ru, and can change or remove the moments, and with them the order and any gap."]}, "run_times": {"this_property": ["Choice of a supercell: 2 s on 16 vCPUs (Intel Xeon).", "r²SCAN single point, 18 runs (spin-polarised): from 32 s (20 atoms, 768 k-points) to 9.4 min (80 atoms, 192 k-points) on 16 vCPUs (AMD EPYC), summing to 44 min.", "r²SCAN single point, 3 runs (80 atoms, 192 k-points, spin-polarised): 9.3 to 12 min each on 32 vCPUs (AMD EPYC), summing to 31 min.", "r²SCAN relaxation in a fixed cell, 14 runs (80 atoms, 16 k-points, spin-polarised): from 77 s (6 steps) to 6.6 min (23 steps) on 16 vCPUs, summing to 34 min.", "Together these used 38 vCPU-hours.", "Its runs, timed or not, include those on the perfect crystal, but not any shared ones behind its elements' energies and its competing phases."]}}